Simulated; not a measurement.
{"molecule": "HfFCl", "what": "How chlorofluorohafnium ionises, takes up an electron and breaks into ions, in the gas", "formula": "ClFHf", "about": "Each species is calculated as one molecule in vacuum, in its lowest form found. Molecules are chosen to fill series, and some have never been made.", "series": ["The ions of MFCl, in the gas", "The ions of HfClX, in the gas", "The ions of HfFX, in the gas", "The ions of HfFₙCl, in the gas", "The ions of HfF₂₋ₙClₙ, in the gas", "The ions of HfFClₙ, in the gas", "Ions by the loss of F from MFCl, in the gas", "Ions by the loss of X from HfClX, in the gas", "Ions by the loss of F from HfFX, in the gas", "Ions by the loss of F from HfFₙCl, in the gas", "Ions by the loss of F from HfFClₙ, in the gas", "Ions by the loss of Cl from MFCl, in the gas", "Ions by the loss of Cl from HfClX, in the gas", "Ions by the loss of X from HfFX, in the gas", "Ions by the loss of Cl from HfFₙCl, in the gas", "Ions by the loss of Cl from HfFClₙ, in the gas"], "method": {"program": "PySCF 2.15.1, with density fitting. Our own code converges most of its orbitals, by direct minimisation, moves the atoms, and does some of its sums in a faster order.", "structures": "Relaxed in ωB97X-D3(BJ) and def2-TZVP (def2-SVP on C and H past 12 atoms), with core potentials beyond Kr, and with diffuse s and p functions for an anion. Differences of its forces gave the harmonic vibrations. Hirshfeld's charges and spins rest on spherical, spin-restricted Hartree–Fock atoms in their ground configurations, with fractional fillings.", "search": "A neutral's shapes, conformers and spins were searched with the learned potential OrbMol-v2, and then with DFT. Each ion was relaxed in its likely spins, first in def2-SVP, from the neutral's structure, from forms that the potential proposed and, with up to 8 atoms, from stretched and bent ones. It's the lowest form that any start reached, even if its bonds changed. Other isomers weren't searched for, and may lie lower.", "energies": "Differences of single points on those structures, with all electrons and scalar relativity (X2C), in x2c-TZVPPall with diffuse s, p and d functions (on H, x2c-TZVPall with a diffuse s). Each electronic state is the lowest found in ωB97X-D3(BJ), and the other methods start from it. Open shells are unrestricted, and so is a singlet where that was found to lower it. The main method is ωB97M-V, whose VV10 term is added after convergence, and B2GP-PLYP is a double hybrid. Each species has the spin that is lowest in ωB97M-V, unless all three other functionals put another lower. PBE0, and r²SCAN more so, tend to spread a hole or an extra electron too widely, which makes such ions too stable. An anion counts only if it holds its electron, in ωB97M-V and at its own structure, since the energy of one that doesn't depends on the basis.", "CCSD(T)": "On BHandHLYP's determinant of the same state, in x2c-QZVPPall with diffuse s to f functions (on H, x2c-TZVPPall with diffuse s and p). The empty orbitals are cut to the natural ones with fillings over about 10⁻⁴, and MP2 adds the rest. The valence is correlated, with the outer core of groups 1 to 12 and the filled d shell of groups 13 and 14. It isn't extrapolated to a complete basis.", "shared_terms": "Every method's value includes the same spin–orbit shift, from two-component X2C with Boettger's screening, in a split-valence basis, with 30% exact and 70% non-collinear Slater exchange, whose spin part is scaled where a transition metal's spin would otherwise change. In tests that scaling itself lowered a state by up to 0.14 eV (2% of an ionisation energy), and which states had it isn't recorded. The shift can also miss much of a degenerate level's lowering, which matters most in small radicals of heavy metals. Adiabatic values and thresholds are for 0 K, with the same unscaled zero-point energies. Vertical ones have none. An affinity is positive where the anion lies below the neutral.", "neutrals_whose_search_was_refined_in_PBE0-D3(BJ)_in_dft": ["HfCl", "HfF"]}, "checks_against_measurements": ["On 24 measured vertical ionisation energies of transition metals' compounds (d⁰ and d¹⁰ halides and oxides, metallocenes and two carbonyls), ωB97M-V is off by a mean of 0.22 eV (2.3%), which passes the limit of 5% that was set beforehand, as do its trends. It had no case like this one, so this counts as unchecked.", "On 23 measured adiabatic ionisation energies of transition metals' compounds (small oxides, carbonyls, Cp compounds and three monofluorides), ωB97M-V is off by a mean of 0.22 eV (2.9%), which passes the limit of 5% that was set beforehand, as do its trends. It had no case like this one, so this counts as unchecked.", "On 36 measured adiabatic electron affinities of transition metals' compounds (mostly oxides and carbonyls, with only two halides), ωB97M-V is off by a mean of 0.20 eV (9.8%), which passes the limit of 12% that was set beforehand, as do its trends. It had no case like this one, so this counts as unchecked.", "On 14 measured vertical detachment energies (two thirds of them of metal halides' closed-shell anions), ωB97M-V is off by a mean of 0.13 eV (2.7%), but that is too few to judge. It gave no value for 1 more. Its mean signed error is -2.0%, and its largest is 0.22 eV. Its differences between related molecules are 17% off, and 5 of the 5 that are clearly not zero have the right sign. The other methods' mean errors are PBE0-D3(BJ) 11.1% on 14, r²SCAN-D4 15.0% on 14, B2GP-PLYP-D3(BJ) 5.4% on 14, CCSD(T) 1.2% on 14.", "On 16 measured thresholds of dissociative ionisation (of halomethanes, three hydrides and three carbonyls), ωB97M-V is off by a mean of 0.25 eV (2.1%), which passes the limit of 3% that was set beforehand, as do its trends. It had no case like this one, so this counts as unchecked.", "Vertical affinities and the other thresholds have no check of their own."], "check_of_the_search": "120 of these molecules, of up to 25 atoms, were drawn at random and calculated again from other starts, with twice the search. Of 63 main-group ones, 59 kept their ionisation energies and adiabatic affinity within 0.05 eV (about 0.5% of an ionisation energy), and in 1 a value changed by over 0.2 eV or only one search found the ion. Of 57 with a transition metal, 54 kept their ionisation energies and adiabatic affinity within 0.05 eV (about 0.5% of an ionisation energy), and in none a value changed by over 0.2 eV or only one search found the ion.", "check_in_a_second_code": "Psi4 1.11 repeated ωB97M-V's single points for 56 small molecules drawn at random, from its own first guess and with no search for the electronic state. Of 99 adiabatic ionisation energies and affinities, 88 agree within 0.02 eV (about 0.2% of an ionisation energy, or 1% of an affinity), and 9 differ by over 0.1 eV. In 8 of those Psi4's total energies are the higher, as they would be if it stopped in a higher state. The median difference is 0.3 meV. ", "doubts": ["Some of these results are doubtful; see the notes after them."], "ionisation": {"vertical_ionisation_energy": {"eV": {"ωB97M-V": 8.08, "PBE0-D3(BJ)": 7.93, "r²SCAN-D4": 7.92, "B2GP-PLYP-D3(BJ)": 7.95, "CCSD(T)": 8.03}, "agreement": "They agree on its sign, and span 0.16 eV (2% of ωB97M-V's).", "of_which_eV": {"spin–orbit": 0.07}}, "adiabatic_ionisation_energy": {"eV": {"ωB97M-V": 7.66, "PBE0-D3(BJ)": 7.45, "r²SCAN-D4": 7.38, "B2GP-PLYP-D3(BJ)": 7.54, "CCSD(T)": 7.65}, "agreement": "They agree on its sign, and span 0.28 eV (4% of ωB97M-V's).", "of_which_eV": {"zero-point": 0.02, "spin–orbit": 0.04}}, "the_ion's_relaxation_from_the_neutral's_structure_in_ωB97M-V_eV": -0.41, "the_orbital_that_is_emptied_in_ωB97M-V": {"percent_on": {"Hf 6s": 65, "Hf 5d": 28, "beyond the free atoms' filled and partly filled shells": 5}, "rms_radius_Å": 1.8, "without_that_electron_it_is_a": "doublet"}}, "attachment": {"vertical_electron_affinity": {"eV": {"ωB97M-V": 0.94, "PBE0-D3(BJ)": 1.03, "r²SCAN-D4": 1.02, "B2GP-PLYP-D3(BJ)": 0.98, "CCSD(T)": 1.0}, "agreement": "They agree on its sign, and span 0.09 eV (10% of ωB97M-V's).", "of_which_eV": {"spin–orbit": 0.05}}, "adiabatic_electron_affinity": {"eV": {"ωB97M-V": 1.11, "PBE0-D3(BJ)": 1.13, "r²SCAN-D4": 1.09, "B2GP-PLYP-D3(BJ)": 1.15, "CCSD(T)": 1.17}, "agreement": "They agree on its sign, and span 0.08 eV (7% of ωB97M-V's).", "of_which_eV": {"zero-point": 0.01, "spin–orbit": 0.04}}, "anion's_vertical_detachment_energy": {"eV": {"ωB97M-V": 1.27, "PBE0-D3(BJ)": 1.34, "r²SCAN-D4": 1.28, "B2GP-PLYP-D3(BJ)": 1.37, "CCSD(T)": 1.36}, "agreement": "They agree on its sign, and span 0.10 eV (8% of ωB97M-V's).", "of_which_eV": {"spin–orbit": 0.04}}, "the_ion's_relaxation_from_the_neutral's_structure_in_ωB97M-V_eV": -0.18, "the_extra_electron's_orbital_in_the_relaxed_anion_in_ωB97M-V": {"percent_on": {"Hf 5d": 90, "beyond the free atoms' filled and partly filled shells": 6}, "rms_radius_Å": 1.5, "note": "One of the two states is a broken-symmetry singlet, which can make this orbital too local.", "without_that_electron_it_is_a": "singlet"}}, "breaking": {"a_threshold_is": "The least energy that an electron has to bring, for two parts at rest in their lowest forms. An ion can appear later than that, since no barrier or rate of breaking is calculated, and attachment happens only at the molecule's resonances, which aren't calculated either. A negative threshold means that the step gives out energy. To break a bond into neutrals or an ion pair, an electron usually has to excite the molecule first, which can take several eV more than the energy given. Only the breaks that are listed were calculated, and another, such as one within a ligand or the loss of H2 or HX, may need less.", "breaks": [{"parts": [{"species": "HfCl", "name": "hafnium monochloride", "spins": {"HfCl": "doublet", "HfCl⁺": "singlet", "HfCl⁻": "triplet"}, "in_ωB97M-V_eV": {"adiabatic ionisation energy": 6.98, "adiabatic electron affinity": 0.33}}, {"species": "F", "name": "fluorine atom", "spins": {"F": "doublet", "F⁺": "triplet", "F⁻": "singlet"}, "in_ωB97M-V_eV": {"adiabatic ionisation energy": 17.43, "adiabatic electron affinity": 3.34}}], "thresholds": [{"bond dissociation energy at 0 K": "HfFCl → HfCl + F", "eV": {"ωB97M-V": 6.81, "PBE0-D3(BJ)": 6.75, "r²SCAN-D4": 6.99, "B2GP-PLYP-D3(BJ)": 6.85, "CCSD(T)": 6.8}, "agreement": "They agree on its sign, and span 0.24 eV (4% of ωB97M-V's).", "of_which_eV": {"zero-point": -0.04, "spin–orbit": -0.14}}, {"dissociative ionisation": "e⁻ + HfFCl → HfCl⁺ + F + 2 e⁻", "eV": {"ωB97M-V": 13.8, "PBE0-D3(BJ)": 13.67, "r²SCAN-D4": 13.81, "B2GP-PLYP-D3(BJ)": 13.82, "CCSD(T)": 13.87}, "agreement": "They agree on its sign, and span 0.20 eV (1% of ωB97M-V's).", "of_which_eV": {"zero-point": -0.04, "spin–orbit": -0.03}, "dissociation_energy_of_HfFCl⁺_into_these_in_ωB97M-V_eV": 6.14}, {"dissociative ionisation": "e⁻ + HfFCl → HfCl + F⁺ + 2 e⁻", "eV": {"ωB97M-V": 24.24, "PBE0-D3(BJ)": 24.18, "r²SCAN-D4": 24.51, "B2GP-PLYP-D3(BJ)": 24.22, "CCSD(T)": 24.12}, "agreement": "They agree on its sign, and span 0.39 eV (2% of ωB97M-V's).", "of_which_eV": {"zero-point": -0.04, "spin–orbit": -0.14}, "dissociation_energy_of_HfFCl⁺_into_these_in_ωB97M-V_eV": 16.59}, {"dissociative attachment": "e⁻ + HfFCl → HfCl⁻ + F", "eV": {"ωB97M-V": 6.48, "PBE0-D3(BJ)": 6.24, "r²SCAN-D4": 6.39, "B2GP-PLYP-D3(BJ)": 6.49, "CCSD(T)": 6.42}, "agreement": "They agree on its sign, and span 0.25 eV (4% of ωB97M-V's).", "of_which_eV": {"zero-point": -0.05, "spin–orbit": 0.0}, "dissociation_energy_of_HfFCl⁻_into_these_in_ωB97M-V_eV": 7.59}, {"dissociative attachment": "e⁻ + HfFCl → HfCl + F⁻", "eV": {"ωB97M-V": 3.48, "PBE0-D3(BJ)": 3.53, "r²SCAN-D4": 3.7, "B2GP-PLYP-D3(BJ)": 3.49, "CCSD(T)": 3.45}, "agreement": "They agree on its sign, and span 0.25 eV (7% of ωB97M-V's).", "of_which_eV": {"zero-point": -0.04, "spin–orbit": -0.14}, "dissociation_energy_of_HfFCl⁻_into_these_in_ωB97M-V_eV": 4.58}, {"ion pair": "e⁻ + HfFCl → HfCl⁺ + F⁻ + e⁻", "eV": {"ωB97M-V": 10.46, "PBE0-D3(BJ)": 10.45, "r²SCAN-D4": 10.53, "B2GP-PLYP-D3(BJ)": 10.46, "CCSD(T)": 10.53}, "agreement": "They agree on its sign, and span 0.08 eV (1% of ωB97M-V's).", "of_which_eV": {"zero-point": -0.04, "spin–orbit": -0.03}}]}, {"parts": [{"species": "HfF", "name": "hafnium monofluoride", "spins": {"HfF": "doublet", "HfF⁺": "singlet", "HfF⁻": "triplet"}, "in_ωB97M-V_eV": {"adiabatic ionisation energy": 7.15, "adiabatic electron affinity": -0.01}}, {"species": "Cl", "name": "chlorine atom", "spins": {"Cl": "doublet", "Cl⁺": "triplet", "Cl⁻": "singlet"}, "in_ωB97M-V_eV": {"adiabatic ionisation energy": 12.99, "adiabatic electron affinity": 3.59}}], "thresholds": [{"bond dissociation energy at 0 K": "HfFCl → HfF + Cl", "eV": {"ωB97M-V": 5.02, "PBE0-D3(BJ)": 5.04, "r²SCAN-D4": 5.2, "B2GP-PLYP-D3(BJ)": 5.06, "CCSD(T)": 4.97}, "agreement": "They agree on its sign, and span 0.23 eV (5% of ωB97M-V's).", "of_which_eV": {"zero-point": -0.03, "spin–orbit": -0.13}}, {"dissociative ionisation": "e⁻ + HfFCl → HfF⁺ + Cl + 2 e⁻", "eV": {"ωB97M-V": 12.17, "PBE0-D3(BJ)": 12.16, "r²SCAN-D4": 12.22, "B2GP-PLYP-D3(BJ)": 12.21, "CCSD(T)": 12.19}, "agreement": "They agree on its sign, and span 0.06 eV (0% of ωB97M-V's).", "of_which_eV": {"zero-point": -0.02, "spin–orbit": -0.08}, "dissociation_energy_of_HfFCl⁺_into_these_in_ωB97M-V_eV": 4.51}, {"dissociative ionisation": "e⁻ + HfFCl → HfF + Cl⁺ + 2 e⁻", "eV": {"ωB97M-V": 18.01, "PBE0-D3(BJ)": 18.02, "r²SCAN-D4": 18.23, "B2GP-PLYP-D3(BJ)": 17.94, "CCSD(T)": 17.87}, "agreement": "They agree on its sign, and span 0.36 eV (2% of ωB97M-V's).", "of_which_eV": {"zero-point": -0.03, "spin–orbit": -0.11}, "dissociation_energy_of_HfFCl⁺_into_these_in_ωB97M-V_eV": 10.35}, {"dissociative attachment": "e⁻ + HfFCl → HfF⁻ + Cl", "eV": {"ωB97M-V": 5.03, "PBE0-D3(BJ)": 4.83, "r²SCAN-D4": 4.91, "B2GP-PLYP-D3(BJ)": 5.02, "CCSD(T)": 4.86}, "agreement": "They agree on its sign, and span 0.20 eV (4% of ωB97M-V's).", "of_which_eV": {"zero-point": -0.03, "spin–orbit": -0.03}, "dissociation_energy_of_HfFCl⁻_into_these_in_ωB97M-V_eV": 6.14}, {"dissociative attachment": "e⁻ + HfFCl → HfF + Cl⁻", "eV": {"ωB97M-V": 1.43, "PBE0-D3(BJ)": 1.52, "r²SCAN-D4": 1.63, "B2GP-PLYP-D3(BJ)": 1.55, "CCSD(T)": 1.45}, "agreement": "They agree on its sign, and span 0.20 eV (14% of ωB97M-V's).", "of_which_eV": {"zero-point": -0.03, "spin–orbit": -0.09}, "dissociation_energy_of_HfFCl⁻_into_these_in_ωB97M-V_eV": 2.54}, {"ion pair": "e⁻ + HfFCl → HfF⁺ + Cl⁻ + e⁻", "eV": {"ωB97M-V": 8.58, "PBE0-D3(BJ)": 8.64, "r²SCAN-D4": 8.65, "B2GP-PLYP-D3(BJ)": 8.7, "CCSD(T)": 8.67}, "agreement": "They agree on its sign, and span 0.12 eV (1% of ωB97M-V's).", "of_which_eV": {"zero-point": -0.02, "spin–orbit": -0.04}}]}], "notes": ["In ωB97M-V the lowest dissociative ionisation here is e⁻ + HfFCl → HfF⁺ + Cl + 2 e⁻, at 12.17 eV. It's the lowest in the other methods too.", "In ωB97M-V the lowest dissociative attachment here is e⁻ + HfFCl → HfF + Cl⁻, at 1.43 eV. It's the lowest in the other methods too."]}, "structures": [{"species": "HfFCl", "spin": "singlet", "⟨S²⟩_in_ωB97M-V": 0.07, "spins_relaxed": ["singlet", "triplet"], "electronic_energies_of_other_low_spins_over_this_one_eV": {"triplet": {"ωB97M-V": 0.6, "PBE0-D3(BJ)": 0.33, "r²SCAN-D4": 0.24, "B2GP-PLYP-D3(BJ)": 0.47}}, "starts_relaxed": {"by the learned potential": 18, "by DFT": 10}, "in_ωB97X-D3(BJ)": {"parts": [{"part": "Hf", "count": 1, "Hirshfeld_charge_e": 0.49, "Hirshfeld_spin": 0.0}, {"part": "F", "count": 1, "distances_Å": {"Hf–F": 1.897}, "Hirshfeld_charge_e": -0.28, "Hirshfeld_spin": 0.0}, {"part": "Cl", "count": 1, "distances_Å": {"Hf–Cl": 2.325}, "Hirshfeld_charge_e": -0.22, "Hirshfeld_spin": 0.0}], "angles_degrees": {"Cl–Hf–F": [141]}, "zero_point_energy_eV": 0.068, "harmonic_wavenumbers_cm⁻¹": "65 383 646", "atoms_Å": "Hf 0.000 0.000 0.000; F 1.654 -0.815 0.449; Cl -2.073 -0.503 -0.926"}}, {"species": "HfFCl⁺", "spin": "doublet", "⟨S²⟩_in_ωB97M-V": 0.75, "starts_relaxed": {"by the learned potential": 20, "by DFT": 8}, "in_ωB97X-D3(BJ)": {"parts": [{"part": "Hf", "count": 1, "Hirshfeld_charge_e": 1.19, "Hirshfeld_spin": 0.98}, {"part": "F", "count": 1, "distances_Å": {"Hf–F": 1.835}, "Hirshfeld_charge_e": -0.17, "Hirshfeld_spin": 0.01}, {"part": "Cl", "count": 1, "distances_Å": {"Hf–Cl": 2.236}, "Hirshfeld_charge_e": -0.02, "Hirshfeld_spin": 0.01}], "angles_degrees": {"Cl–Hf–F": [110]}, "zero_point_energy_eV": 0.083, "harmonic_wavenumbers_cm⁻¹": "143 459 738", "atoms_Å": "Hf 0.000 0.000 0.000; F 1.438 -1.120 0.210; Cl -1.680 -1.106 -0.977"}}, {"species": "HfFCl⁻", "spin": "doublet", "⟨S²⟩_in_ωB97M-V": 0.76, "spins_relaxed": ["doublet", "quartet"], "starts_relaxed": {"by the learned potential": 40, "by DFT": 10}, "in_ωB97X-D3(BJ)": {"parts": [{"part": "Hf", "count": 1, "Hirshfeld_charge_e": -0.24, "Hirshfeld_spin": 0.99}, {"part": "F", "count": 1, "distances_Å": {"Hf–F": 1.96}, "Hirshfeld_charge_e": -0.36, "Hirshfeld_spin": 0.0}, {"part": "Cl", "count": 1, "distances_Å": {"Hf–Cl": 2.449}, "Hirshfeld_charge_e": -0.41, "Hirshfeld_spin": 0.01}], "angles_degrees": {"Cl–Hf–F": [180]}, "zero_point_energy_eV": 0.057, "harmonic_wavenumbers_cm⁻¹": "35 40 297 555", "atoms_Å": "Hf 0.000 0.000 0.000; F 1.833 -0.061 0.692; Cl -2.292 0.080 -0.859"}}], "notes_on_the_results": {"doubts": ["In the reference determinant of CCSD(T), HfFCl is a mixture of spins (⟨S²⟩ is 0.48, against 0.00 for a pure singlet), which makes CCSD(T) less sure.", "In the reference determinant of B2GP-PLYP-D3(BJ), HfCl is a mixture of spins (⟨S²⟩ is 0.90, against 0.75 for a pure doublet), which makes B2GP-PLYP-D3(BJ) less sure.", "In ωB97M-V, HfCl⁺ is a mixture of spins (⟨S²⟩ is 0.39, against 0.00 for a pure singlet), and no energy is corrected for that.", "In ωB97M-V, HfF⁺ is a mixture of spins (⟨S²⟩ is 0.38, against 0.00 for a pure singlet), and no energy is corrected for that.", "In ωB97M-V, HfFCl at the anion's structure is a mixture of spins (⟨S²⟩ is 0.20, against 0.00 for a pure singlet), and no energy is corrected for that."]}, "run_times": ["search over shapes, conformers and spins, with the learned potential OrbMol-v2 (3 atoms): 12 s on 4 vCPUs (AMD EPYC).", "ωB97X-D3(BJ) relaxations of a neutral species, with its vibrations, and its single points in four functionals and with spin–orbit coupling, and its ions at that structure, its Hartree–Fock orbitals and its dipole in small fields, in PySCF, 5 runs (1 to 3 atoms): 14 to 594 s each on 4 vCPUs (AMD EPYC).", "CCSD(T) in a quadruple-zeta basis, in PySCF, 3 runs (3 atoms): 131 to 778 s each on 8 vCPUs (AMD EPYC, Intel Xeon).", "search over the ions' shapes, conformers and spins, with the learned potential OrbMol-v2 (3 atoms): 31 s on 4 vCPUs (Intel Xeon).", "ωB97X-D3(BJ) relaxations of a cation, with its vibrations, and its single points in four functionals and with spin–orbit coupling, in PySCF, 5 runs (1 to 3 atoms): 10 to 245 s each on 4 vCPUs (AMD EPYC).", "ωB97X-D3(BJ) relaxations of an anion, with its vibrations, and its single points in four functionals and with spin–orbit coupling, in PySCF, 5 runs (1 to 3 atoms): 13 to 401 s each on 4 vCPUs (AMD EPYC).", "CCSD(T) in a quadruple-zeta basis, in PySCF, 12 runs (1 to 2 atoms): 6 to 240 s each on 4 vCPUs (AMD EPYC, Intel Xeon).", "a repeat of two charges' ωB97M-V single points, for the orbital between them, in PySCF, 3 runs (3 atoms): 60 to 65 s each on 4 vCPUs (AMD EPYC)."]}